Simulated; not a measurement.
{"formula": "La2CoIr3Ge4", "space_group": "P-4m2", "property": "magnetic moments under pressure", "method": {"name": "r²SCAN, from cells of slightly less and more volume with the shape and atoms relaxed, at 0 K", "program": "dft", "known_error": "In our tests of r²SCAN on three strongly magnetic metals, the net moment's fall with pressure was within 12% of the measured one in two of them, but three times too small in YFe₂, and in 29 crystals whose d ln m/d ln V was 1 or more, another meta-GGA found no magnetic order in half, and typically differed by a factor of two in the rest."}, "notes": ["The values leave out spin–orbit coupling.", "The remaining notes are on the crystal's structure and ground state.", "r²SCAN puts the magnetic metals Cr, Fe and Co too low in energy beside many of their compounds, so one that has been made can seem unstable, most of all where that element is among its competing phases.", "r²SCAN can give a metal moments that are too large, or that the real one lacks, and can choose the wrong order."], "structure": {"cell": {"a": 4.328, "c": 9.879}, "sites": [["La", "2g", 0, 0.5, 0.2489], ["Co", "1a", 0, 0, 0], ["Ir", "1b", 0.5, 0.5, 0], ["Ir", "2g", 0, 0.5, 0.6269], ["Ge", "1c", 0.5, 0.5, 0.5], ["Ge", "1d", 0, 0, 0.5], ["Ge", "2g", 0, 0.5, 0.8786]], "relaxed_in": "r²SCAN", "starting_structure": "a calculated one from the Alexandria database"}, "values": {"log_moment_slope_with_log_volume": 1.99, "hydrostatic_bulk_modulus_GPa": 146}, "ground_state": {"method": "r²SCAN", "program": "dft", "energy_above_hull_meV_per_atom": 35, "magnetic_order": "antiferromagnetic"}, "notes_on_the_results": {"notes": ["With 2% less and more volume (steps of 0.02 in ln V), and the shape and atoms relaxed, in the same magnetic order, the pressure changes by +3.06 and −2.79 GPa, which is a bulk modulus of 146 GPa. Each 1% of volume changes a by 0.36% and c by 0.28%.", "The integral of the spin density's size, which is 0.18 μB per atom, changes by −4.10% when squeezed and by +3.87% when stretched, so d ln m/d ln V is 1.99."]}, "run_times": {"this_property": ["r²SCAN relaxation in a fixed cell, 7 runs (20 atoms, 256 k-points, spin-polarised): from 52 s (2 steps) to 3.4 min (3 steps) on 16 vCPUs, summing to 13 min."]}}